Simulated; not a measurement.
{"formula": "Sr3Al2N4", "space_group": "Pnna", "property": "surface energy and band edges", "of": {"face": "(0 0 1)", "termination": "2 Sr, with Sr at 0.09 Å beneath it as cut"}, "method": {"name": "r²SCAN on a slab, with HSE06 for the band edges that are marked so", "program": "dft", "known_error": "In our tests on ten faces, ionisation energies were on average 0.4 eV off in HSE06 and 0.8 in r²SCAN, and up to 1.1 and 1.7 too low (MgO), and seven faces' affinities 0.3 and 0.4 eV off on average, and up to 0.9 and 1.2; the surface energy is untested."}, "notes": ["The band edges are the crystal's own, and leave out the face's states in the gap.", "The slab is bare and stoichiometric. A learned potential (PET-OMat) chose its cut and starting positions, from which r²SCAN relaxed it, with its middle held. A reconstruction may have been missed.", "The remaining notes are on the crystal's structure and ground state.", "The gap in r²SCAN is typically 20 to 30% too narrow, by our tests."], "caution": "Some of these results are doubtful; see the notes after them.", "structure": {"cell": {"a": 5.908, "b": 9.981, "c": 9.565}, "sites": [["Sr", "4c", 0.25, 0, 0.0949], ["Sr", "8e", 0.1167, 0.1551, 0.4151], ["Al", "4c", 0.25, 0, 0.77], ["Al", "4d", 0.6697, 0.25, 0.25], ["N", "8e", 0.0205, 0.0973, 0.6703], ["N", "8e", 0.132, 0.646, 0.6283]], "relaxed_in": "r²SCAN", "starting_structure": "a calculated one from the Materials Project", "slab": {"atoms": 108, "thickness_A": 28.7, "surface_cell": {"a": 5.91, "b": 9.98, "gamma": 90.0}}}, "values": {"surface_energy_J_per_m2": 0.95, "ionisation_energy_eV": 2.37, "electron_affinity_eV": -0.06, "ionisation_energy_hse06_eV": 2.71, "electron_affinity_hse06_eV": -0.3, "gap_at_face_eV": 1.26, "empty_surface_states_below_conduction_bottom_eV": 1.17, "tensile_surface_stress_averaged_over_directions_N_per_m": 0.8, "outer_atoms_move_out_from_slab_middle_A": {"Sr": -0.07}}, "ground_state": {"method": "r²SCAN", "program": "dft", "energy_above_hull_meV_per_atom": 0, "magnetic_order": "none"}, "notes_on_the_results": {"notes": ["The lowest of the face's empty states lies only 1.11 eV under the vacuum level, and so may reach well outside the face.", "The cut breaks 13.6 Sr–N (2.57 to 2.68 Å) bonds per nm², besides 6.8 Sr–N (3.21 Å) contacts, for the two new faces together.", "The remaining notes are on the crystal's structure and ground state.", "Learned potentials relaxed some other structures of this formula and put them higher, and DFT didn't calculate them, so one may still be lower."]}, "run_times": {"this_property": ["The learned potential PET-OMat, first guess at the structure, which DFT may not use (36 atoms): 17 s on 4 vCPUs (AMD EPYC).", "The learned potential PET-OMat, screening and relaxations of candidate slabs, 4 runs: from 2.1 min (at most 128 atoms, 1 face) to 7.9 min (at most 128 atoms, 12 faces) on 16 vCPUs (AMD EPYC), summing to 16 min.", "r²SCAN relaxation in a fixed cell, 6 runs (cell with vacuum): from 30 s (72 atoms, 6 k-points, 6 steps) to 2.4 min (144 atoms, 6 k-points, 6 steps) on 16 vCPUs (AMD EPYC), summing to 7.7 min.", "r²SCAN single point, 11 runs: from 12 s (36 atoms, 60 k-points) to 96 s (108 atoms, 15 k-points, cell with vacuum) on 16 vCPUs (AMD EPYC), summing to 8.4 min.", "r²SCAN single point (36 atoms, 36 k-points): 37 s on 4 vCPUs (AMD EPYC).", "r²SCAN single point with band energies, 3 runs (cell with vacuum): from 2.9 min (108 atoms, 15 k-points, bands at 22 k-points) to 3.2 min (108 atoms, 12 k-points, bands at 22 k-points) on 16 vCPUs (AMD EPYC), summing to 9.1 min.", "r²SCAN single point with band energies (36 atoms, 16 k-points, bands at 1 k-point): 30 s on 4 vCPUs (AMD EPYC).", "HSE06 single point with band energies (36 atoms, 16 k-points, bands at 1 k-point): 32 s on 32 vCPUs (AMD EPYC).", "HSE06 single point, 2 runs (72 atoms, 6 k-points, cell with vacuum): 28 to 30 min each on 16 vCPUs (AMD EPYC).", "HSE06 single point (108 atoms, 4 k-points, cell with vacuum): 4.3 h on 32 vCPUs (AMD EPYC).", "Together these used 164 vCPU-hours.", "These runs were for 3 cuts of its faces together."]}}